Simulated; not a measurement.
{"formula": "CoIrZnGe", "space_group": "F-43m", "property": "relaxed structure and formation energy", "method": {"name": "r²SCAN", "program": "our DFT code", "known_error": "On magnetic metals in our tests, it missed measured formation enthalpies by 0.08 eV per atom and volumes by 2% on average. Its competing phases and elements may have used any of our builds. Put on one zero, their energies agreed within 0.13 meV per atom in nine of ten, but about one magnetic run in fifty ended in another state."}, "notes": ["A learned potential took the relaxation's first steps, and DFT finished it. No distortion of lower symmetry was looked for, except any that an order of spins or orbitals brings, so the crystal may be unstable against one.", "The values with spin–orbit coupling rest on a further run, with no atom moved and the spins started along c. All the others leave it out. In our tests on six compounds, our DFT code and VASP differed by 0.01 eV per atom on average in the coupling's effect on the formation energy.", "The hull is built from a list of measured and predicted phases of these elements, in the same method. Most of those were relaxed by a learned potential and then loosely by DFT, which in a few left the potential's cell as it was.", "In our tests the cohesive energies of 22 transition metals missed by 0.4 eV per atom on average, and a compound carries its elements' errors in proportion.", "The states at the Fermi level are averaged over about 0.1 eV.", "Our list of phases has no other structure of this formula, so none was compared.", "r²SCAN puts the magnetic metals Cr, Fe and Co too low in energy beside many of their compounds, so one that has been made can seem unstable, most of all where that element is among its competing phases. In our tests, the formation energies of CoSb, Co₂P, Zr₂Co, HfCo₂, FeGe, FeSi and Cr₃Si lay about 0.1 to 0.2 eV per atom above measured ones, but those of Pt's alloys with Cr or Fe (CrPt₃, FePt, FePt₃ and Fe₃Pt) lay about as far below.", "r²SCAN can give a metal moments that are too large, or that the real one lacks, and can choose the wrong order."], "values": {"formation_energy_eV_per_atom": -0.143, "energy_above_hull_meV_per_atom": 96, "cohesive_energy_eV_per_atom": 4.44, "band_gap_eV": 0.0, "states_at_fermi_level_per_eV_per_atom": 0.28, "unenhanced_sommerfeld_coefficient_mJ_per_K2_per_mol_of_atoms": 0.67, "density_g_per_cm3": 12.46, "volume_Å3_per_atom": 12.97, "magnetic_order": "antiferromagnetic", "kind_of_order_is_decided_in_this_method": true, "net_moment_μB_per_formula_unit": 0.0, "formation_energy_with_spin_orbit_eV_per_atom": -0.132, "band_gap_with_spin_orbit_eV": 0.0, "states_at_fermi_level_with_spin_orbit_per_eV_per_atom": 0.29, "dimensions_of_bonding": 3, "is_polar": false, "nearest_neighbours_Å": {"Co–Ge": 2.56, "Co–Zn": 2.56, "Ir–Zn": 2.56}, "neighbours": {"Co": "4 Zn at 2.56 Å, 4 Ge at 2.56 Å and 6 Ir at 2.96 Å", "Ir": "4 Zn at 2.56 Å, 4 Ge at 2.56 Å and 6 Co at 2.96 Å", "Zn": "4 Ir at 2.56 Å, 4 Co at 2.56 Å and 6 Ge at 2.96 Å", "Ge": "4 Co at 2.56 Å, 4 Ir at 2.56 Å and 6 Zn at 2.96 Å"}, "lowest_mixture_of_other_formulas": [{"formula": "CoIrGe2", "space_group": "P2_1/c", "share_of_atoms": 0.407, "formation_energy_eV_per_atom": -0.244, "structure_is_from": "our own calculations"}, {"formula": "Ir4Zn9", "space_group": "I4/mmm", "share_of_atoms": 0.361, "formation_energy_eV_per_atom": -0.305, "structure_is_from": "our own calculations"}, {"formula": "Co", "share_of_atoms": 0.148}, {"formula": "Ir4Ge5", "space_group": "P-4c2", "share_of_atoms": 0.083, "formation_energy_eV_per_atom": -0.355, "structure_is_from": "the Materials Project"}], "energy_above_that_mixture_meV_per_atom": 96}, "structure": {"cell": {"a": 5.92}, "sites": [["Co", "4a", 0, 0, 0], ["Ir", "4b", 0.5, 0.5, 0.5], ["Zn", "4c", 0.25, 0.25, 0.25], ["Ge", "4d", 0.75, 0.75, 0.75]], "relaxed_in": "r²SCAN", "before_relaxation": {"source": "a calculated one from the Open Quantum Materials Database", "space_group": "F-43m", "cell": {"a": 5.95}, "sites": [["Co", "4a", 0, 0, 0], ["Ir", "4b", 0.5, 0.5, 0.5], ["Zn", "4c", 0.25, 0.25, 0.25], ["Ge", "4d", 0.75, 0.75, 0.75]]}}, "notes_on_the_results": {"notes": ["The formation energy is relative to ferromagnetic fcc Co (lower in r²SCAN than its usual form), fcc Ir, hcp Zn and diamond Ge.", "Its electrons could fill whole bands, but these overlap the next by at least 1.52 eV."]}, "run_times": {"relaxation_and_ground_state": ["The learned potential PET-OMat, first guess at the structure, which DFT may not use (4 atoms): 7 s on 4 vCPUs (Intel Xeon).", "Our DFT code, r²SCAN single point, 5 runs: from 6 s (4 atoms, 1,024 k-points, light settings) to 28 s (8 atoms, 512 k-points, spin-polarised, light settings) on 4 vCPUs (AMD EPYC), summing to 73 s.", "Our DFT code, r²SCAN single point, 3 runs (spin-polarised): from 17 s (16 atoms, 256 k-points, light settings) to 67 s (16 atoms, 1,024 k-points) on 16 vCPUs (AMD EPYC), summing to 1.7 min.", "Our DFT code, r²SCAN relaxation (4 atoms, 9×9×9 k-mesh, spin-polarised, 4 steps): 11 s on 4 vCPUs (AMD EPYC).", "Our DFT code, r²SCAN relaxation, 2 runs (spin-polarised, 5 steps): 11 s (4 atoms, 16×16×16 k-mesh) and 27 s (16 atoms, 200 k-points) on 16 vCPUs (AMD EPYC).", "Our DFT code, r²SCAN single point with band energies (8 atoms, 2,048 k-points, bands at 207 k-points, spin-polarised): 29 s on 16 vCPUs (AMD EPYC).", "Our DFT code, r²SCAN single point with density of states (8 atoms, 245 k-points, 1,960-point k-mesh for the density of states, spin-polarised): 17 s on 16 vCPUs (AMD EPYC).", "Our DFT code, r²SCAN+SOC single point with density of states (8 atoms, 245 k-points, 1,960-point k-mesh for the density of states): 35 s on 16 vCPUs (AMD EPYC).", "Together these used 65 vCPU-minutes."]}}